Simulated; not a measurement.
{"formula": "ZrAu8", "space_group": "I4/mmm", "property": "relaxed structure and formation energy", "method": {"name": "r²SCAN", "program": "our DFT code", "known_error": "On alloys and other crystals with few anions or none in our tests, it missed measured formation enthalpies by 0.05 eV per atom and volumes by 1.5% on average. Its competing phases and elements may have used any of our builds. Put on one zero, their energies agreed within 0.13 meV per atom in nine of ten, but about one magnetic run in fifty ended in another state."}, "notes": ["A learned potential took the relaxation's first steps, and DFT finished it. No distortion of lower symmetry was looked for, except any that an order of spins or orbitals brings, so the crystal may be unstable against one.", "The values with spin–orbit coupling rest on a further run, with no atom moved. All the others leave it out. In our tests on six compounds, our DFT code and VASP differed by 0.01 eV per atom on average in the coupling's effect on the formation energy.", "The hull is built from a list of measured and predicted phases of these elements, in the same method. Most of those were relaxed by a learned potential and then loosely by DFT, which in a few left the potential's cell as it was.", "In our tests the cohesive energies of 22 transition metals missed by 0.4 eV per atom on average, and a compound carries its elements' errors in proportion.", "The states at the Fermi level are averaged over about 0.1 eV.", "A label such as Au1 counts that element's sites, in the structure's order.", "The formation energy is relative to ω-Zr (lower in r²SCAN than its usual form) and fcc Au.", "Our list of phases has no other structure of this formula, so none was compared."], "values": {"formation_energy_eV_per_atom": -0.183, "energy_above_hull_meV_per_atom": 75, "cohesive_energy_eV_per_atom": 3.86, "band_gap_eV": 0.0, "states_at_fermi_level_per_eV_per_atom": 0.47, "unenhanced_sommerfeld_coefficient_mJ_per_K2_per_mol_of_atoms": 1.11, "density_g_per_cm3": 17.07, "volume_Å3_per_atom": 18.02, "magnetic_order": "none", "formation_energy_with_spin_orbit_eV_per_atom": -0.193, "band_gap_with_spin_orbit_eV": 0.0, "states_at_fermi_level_with_spin_orbit_per_eV_per_atom": 0.48, "dimensions_of_bonding": 3, "is_polar": false, "nearest_neighbours_Å": {"Zr–Au": 2.9, "Au–Au": 2.92}, "neighbours": {"Zr": "12 Au (8 at 2.90 and 4 at 2.95 Å) [cuboctahedron]", "Au1": "2 Zr at 2.90 Å and 10 Au (6 at 2.92, 2 at 2.98 and 2 at 2.99 Å) [cuboctahedron]", "Au2": "11 Au at 2.92 to 3.01 Å and 1 Zr at 2.95 Å [cuboctahedron]"}, "lowest_mixture_of_other_formulas": [{"formula": "ZrAu4", "space_group": "Pnma", "share_of_atoms": 0.556, "formation_energy_eV_per_atom": -0.464, "structure_is_from": "the Materials Project"}, {"formula": "Au", "share_of_atoms": 0.444}], "energy_above_that_mixture_meV_per_atom": 75}, "structure": {"cell": {"a": 8.905, "c": 4.09}, "sites": [["Zr", "2a", 0, 0, 0], ["Au", "8h", 0.3362, 0.3362, 0], ["Au", "8i", 0.3309, 0, 0]], "relaxed_in": "r²SCAN", "before_relaxation": {"source": "a calculated one from the Alexandria database", "space_group": "I4/mmm", "cell": {"a": 9.039, "c": 4.089}, "sites": [["Zr", "2a", 0, 0, 0], ["Au", "8h", 0.3362, 0.3362, 0], ["Au", "8i", 0.3308, 0, 0]]}}, "notes_on_the_results": {"notes": ["No lower state came from starting with parallel or opposed spins."]}, "run_times": {"relaxation_and_ground_state": ["The learned potential PET-MAD, first guess at the structure, which DFT may not use (9 atoms): 13 s on 4 vCPUs (AMD EPYC).", "Our DFT code, r²SCAN single point, 7 runs: from 6 s (9 atoms, 192 k-points, light settings) to 29 s (18 atoms, 96 k-points, spin-polarised, light settings) on 4 vCPUs, summing to 99 s.", "Our DFT code, r²SCAN single point, 2 runs (18 atoms, 96 k-points, spin-polarised, light settings): 25 to 29 s each on 16 vCPUs (Intel Xeon).", "Our DFT code, r²SCAN relaxation (9 atoms, 320 k-points, 6 steps): 8 s on 16 vCPUs (AMD EPYC).", "Our DFT code, r²SCAN single point with band energies (9 atoms, 320 k-points, bands at 145 k-points): 7 s on 16 vCPUs (AMD EPYC).", "Our DFT code, r²SCAN single point with density of states (9 atoms, 192 k-points, 1,536-point k-mesh for the density of states): 29 s on 4 vCPUs (Intel Xeon).", "Our DFT code, r²SCAN+SOC single point with density of states (9 atoms, 192 k-points, 1,536-point k-mesh for the density of states): 21 s on 16 vCPUs (AMD EPYC).", "Together these used 33 vCPU-minutes."]}}